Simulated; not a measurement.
{"formula": "La4RuGe3", "space_group": "Pmm2", "property": "electric field gradients and quadrupole couplings", "method": {"name": "r²SCAN", "program": "dft", "known_error": "In our tests on 74 crystals, none a known magnet or with a U, 83 quadrupole couplings lay typically 10% from the measured ones, but small ones can be far off, and in four salts with nearly degenerate d orbitals Fe's Mössbauer splittings were mostly 1.6 to 3 times too large."}, "notes": ["The gradients are for atoms at rest. Vzz is the tensor's principal value of largest size. A coupling is the size of eQVzz/h, for the isotope's tabulated quadrupole moment Q (Stone, IAEA, INDC(NDS)-0833, 2021). A site's number counts its element's sites in the structure's order.", "The gradients are those of the magnetic state, whose order, uneven filling of the orbitals or slight distortion can give a site a gradient or an asymmetry that the structure's symmetry forbids. Where it makes a site's atoms differ, the largest is given. An NQR line leaves out the hyperfine field of that order, which would split it.", "The remaining notes are on the crystal's structure and ground state.", "r²SCAN can give a metal moments that are too large, or that the real one lacks, and can choose the wrong order."], "caution": "Some of these results are doubtful; see the notes after them.", "structure": {"cell": {"a": 4.23, "b": 4.562, "c": 10.834}, "sites": [["La", "1a", 0, 0, 0], ["La", "1b", 0, 0.5, 0.4546], ["La", "1c", 0.5, 0, 0.687], ["La", "1d", 0.5, 0.5, 0.1877], ["Ru", "1a", 0, 0, 0.2209], ["Ge", "1b", 0, 0.5, 0.7524], ["Ge", "1c", 0.5, 0, 0.3839], ["Ge", "1d", 0.5, 0.5, 0.9019]], "relaxed_in": "r²SCAN", "starting_structure": "a calculated one from the Alexandria database"}, "values": {"sites": {"La1": {"Vzz_1e21_V_per_m2": 26.0, "asymmetry": 0.27, "Vzz_axis": "along c (towards a neighbouring Ru)", "isotope": "139La", "quadrupole_coupling_size_MHz": 130, "highest_NQR_line_MHz": 27.6}, "La2": {"Vzz_1e21_V_per_m2": 8.32, "asymmetry": 0.06, "Vzz_axis": "along c (towards a neighbouring Ge)", "isotope": "139La", "quadrupole_coupling_size_MHz": 41.4, "highest_NQR_line_MHz": 8.88}, "La3": {"Vzz_1e21_V_per_m2": -1.76, "asymmetry": 0.03, "Vzz_axis": "along a", "isotope": "139La", "quadrupole_coupling_size_MHz": 8.77, "highest_NQR_line_MHz": 1.88}, "La4": {"Vzz_1e21_V_per_m2": -10.5, "asymmetry": 0.71, "Vzz_axis": "along b", "isotope": "139La", "quadrupole_coupling_size_MHz": 52.5, "highest_NQR_line_MHz": 10.6}, "Ru": {"Vzz_1e21_V_per_m2": -15.2, "asymmetry": 0.53, "isotope": "101Ru", "quadrupole_coupling_size_MHz": 169, "highest_NQR_line_MHz": 48.2}, "Ge1": {"Vzz_1e21_V_per_m2": -11.8, "asymmetry": 0.32, "isotope": "73Ge", "quadrupole_coupling_size_MHz": 55.8, "highest_NQR_line_MHz": 9.21}, "Ge2": {"Vzz_1e21_V_per_m2": -6.66, "asymmetry": 0.74, "isotope": "73Ge", "quadrupole_coupling_size_MHz": 31.6, "highest_NQR_line_MHz": 5.02}, "Ge3": {"Vzz_1e21_V_per_m2": 10.3, "asymmetry": 0.81, "isotope": "73Ge", "quadrupole_coupling_size_MHz": 48.6, "highest_NQR_line_MHz": 7.66}}}, "ground_state": {"method": "r²SCAN", "program": "dft", "energy_above_hull_meV_per_atom": 109, "magnetic_order": "antiferromagnetic", "kind_of_order_is_decided_in_this_method": false}, "notes_on_the_results": {"notes": ["At Ru, Ge1, Ge2 and Ge3, a coarser mesh of k-points may change the gradient by up to a quarter, or by 0.04 × 10²¹ V/m² where it is small.", "Where the asymmetry is near 1, Vzz's sign and axis say little.", "The remaining notes are on the crystal's structure and ground state.", "The crystal's relaxation moved far from the starting structure.", "The magnetic order is undecided, since the lowest states are too close to rank with confidence."]}, "run_times": {"this_property": ["r²SCAN single point with electric field gradients, 2 runs (16 atoms, spin-polarised): 91 s (216 k-points) and 2.7 min (440 k-points) on 16 vCPUs (AMD EPYC)."]}}